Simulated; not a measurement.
{"formula": "CsLi6TaO6", "space_group": "R-3m", "property": "effective masses", "method": {"name": "r²SCAN without spin–orbit coupling or phonons, as the bare bands' conductivity masses, averaged over each edge's carriers at 300 K", "program": "The DFT code and BoltzTraP2 26.3.1", "known_error": "In our tests against HSE06 with spin–orbit coupling, r²SCAN's mean masses were 8% off for the electrons of 12 semiconductors and 13% off for the holes of nine, which were mostly too light."}, "notes": ["A carrier's mass is the harmonic mean over directions.", "The distance to the next band is the least at one k-point, among the states within 0.1 eV of the edge.", "Spin–orbit coupling on its heavy atoms can change the masses markedly.", "Coordinates of k are in the reciprocal axes of the conventional cell.", "The remaining notes are on the crystal's structure and ground state.", "In a wide-gap oxide of Ti, V, Nb, Ta, Mo or W, the gap in r²SCAN is typically 0 to 15% below the measured edge of absorption, by our tests."], "values": {"electron_mass_mₑ": 2.2, "electron_masses_by_direction_mₑ": {"in the ab plane": 2.1, "along c": 2.3}, "electron_density_of_states_mass_mₑ": 3.9, "effective_density_of_conduction_states_at_300_K_per_cm3": 1.9e+20, "conduction_bottom_at": "zone-boundary point k = (0.5, 0.5, 0)", "distance_to_the_next_conduction_band_eV": 0.24, "hole_mass_mₑ": 2.0, "hole_masses_by_direction_mₑ": {"in the ab plane": 1.6, "along c": 4.2}, "hole_density_of_states_mass_mₑ": 2.1, "effective_density_of_valence_states_at_300_K_per_cm3": 7.9e+19, "valence_top_at": "Γ", "distance_to_the_next_valence_band_eV": 0.12}, "structure": {"cell": {"a": 8.326, "c": 7.35}, "sites": [["Cs", "3a", 0, 0, 0], ["Li", "18g", 0.3419, 0, 0.5], ["Ta", "3b", 0, 0, 0.5], ["O", "18h", 0.1175, 0.8825, 0.6498]], "relaxed_in": "r²SCAN", "starting_structure": "a calculated one, made by putting other elements into a structure from the Materials Project or the Crystallography Open Database and relaxing it with the learned potential PET-OMat"}, "ground_state": {"method": "r²SCAN", "program": "dft", "energy_above_hull_meV_per_atom": 8, "magnetic_order": "none"}, "run_times": {"this_property": ["r²SCAN single point with band energies, 2 runs (14 atoms, 80 k-points): 10 s (bands at 52 k-points) and 13 s (bands at 81 k-points) on 4 vCPUs (Intel Xeon).", "r²SCAN single point with band energies, 3 runs (14 atoms, 80 k-points): from 11 s (bands at 237 k-points) to 18 s (bands at 320 k-points) on 16 vCPUs (Intel Xeon), summing to 42 s.", "BoltzTraP2, band interpolation and Boltzmann transport (14 atoms, 7 bands, 330 irreducible k-points): 6 s on 4 vCPUs (AMD EPYC).", "Together these used 13 vCPU-minutes."]}}